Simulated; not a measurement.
{"formula": "TbPtGa", "space_group": "Pnma", "property": "plasma frequency and Fermi velocity", "method": {"name": "r²SCAN", "program": "Our DFT code and BoltzTraP2 26.3.1", "known_error": "In our tests on 28 metals, its plasma frequencies missed the measured ones by 13% in the median and were mostly too high, most of all in the magnets Fe and FeSn, at 1.7 and 2.6 times the measured."}, "notes": ["BoltzTraP2 interpolated the bands from 1001 irreducible k-points. The sums over the Fermi surface are at 300 K, without spin–orbit coupling. The plasma frequency is Drude's, unscreened. All electrons are taken to have one mean free path λ, which isn't calculated. Correlations that make electrons heavier are left out.", "The remaining notes are on the crystal's structure and ground state.", "Tb is calculated as trivalent, with its 4f electrons held in the core, so their moment and levels are left out. Its PAW file is pslibrary's, regenerated with an added f projector that was set by agreement with VASP.", "The ground state's values with spin–orbit coupling are our DFT code's without it, plus the changes that VASP finds in r²SCAN, since our DFT code can't add it with our PAW files that hold 4f electrons in the core."], "caution": "The crystal's structure or ground state is in some doubt; see the notes after the results.", "values": {"plasma_frequency_eV": 4.04, "rms_fermi_velocity_1e5_m_per_s": 4.89, "resistivity_times_mean_free_path_1e-16_ohm_m2": 15.7, "lowest_plasma_frequency_eV": 3.36, "highest_plasma_frequency_eV": 4.38, "resistivity_times_mean_free_path_along_best_axis_1e-16_ohm_m2": 13.0, "resistivity_times_mean_free_path_along_worst_axis_1e-16_ohm_m2": 22.8}, "structure": {"cell": {"a": 6.937, "b": 4.421, "c": 7.621}, "sites": [["Tb", "4c", 0.0147, 0.25, 0.1996], ["Pt", "4c", 0.2797, 0.25, 0.9043], ["Ga", "4c", 0.1742, 0.25, 0.5771]], "relaxed_in": "r²SCAN", "starting_structure": "a measured one from the Crystallography Open Database"}, "ground_state": {"method": "r²SCAN", "program": "our DFT code", "energy_above_hull_meV_per_atom": 0, "magnetic_order_without_4f_moments": "none"}, "notes_on_the_results": {"notes": ["The plasma frequency is 4.38 eV along a, 4.30 along b and 3.36 along c, with a root mean square of 4.04. On their own k-mesh, these sums have 0.51 states per eV and atom at the Fermi level.", "The resistivity times λ is 13.0 × 10⁻¹⁶ Ω m² along a, 14.2 along b and 22.8 along c, with a harmonic mean of 15.7.", "The remaining notes are on the crystal's structure and ground state.", "Learned potentials relaxed some other structures of this formula and put them higher, and DFT didn't calculate them, so one may still be lower."]}, "run_times": {"this_property": ["Our DFT code, r²SCAN single point with band energies, 7 runs (12 atoms, 180 k-points): from 11 s (bands at 69 k-points) to 42 s (bands at 1,001 k-points) on 16 vCPUs (AMD EPYC), summing to 2.7 min.", "BoltzTraP2, band interpolation and Boltzmann transport, 4 runs (12 atoms, 8 bands): from 4 s (69 irreducible k-points) to 9 s (1,001 irreducible k-points) on 4 vCPUs (AMD EPYC), summing to 24 s.", "Together these used 45 vCPU-minutes."]}}